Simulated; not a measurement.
{"formula": "CsMnF3", "space_group": "P6_3/mmc", "property": "relaxed structure and formation energy", "method": {"name": "r²SCAN+U (U = 1.7 eV on Mn)", "program": "dft", "known_error": "On oxides and halides with a U in our tests, it missed measured formation enthalpies by 0.03 eV per atom and volumes by 1% on average. Its competing phases and elements may have used any of our builds. Put on one zero, their energies agreed within 0.13 meV per atom in nine of ten, but about one magnetic run in fifty ended in another state."}, "notes": ["A learned potential took the relaxation's first steps, and DFT finished it. No distortion of lower symmetry was looked for, except any that an order of spins or orbitals brings, so the crystal may be unstable against one.", "The hull is built from a list of measured and predicted phases of these elements, in the same method. Most of those were relaxed by a learned potential and then loosely by DFT, which in a few left the potential's cell as it was.", "The energies of the metals with a U, and of O₂, F₂ and Cl₂, each have a shift that is fitted to measured formation enthalpies.", "In our tests on fluorides of Cr and Co, the method favoured the metal's higher valence by about 0.2 eV per metal atom, which bears on the energy above the hull.", "A label such as Cs1 counts that element's sites, in the structure's order.", "The formation energy is relative to bcc Cs, Mn's fitted energy and F₂'s fitted energy.", "The relaxed crystal is itself among the listed phases, one from the Materials Project.", "In our tests on five chlorides and bromides, the gap in r²SCAN with a U was up to 1.5 eV too narrow. We have tested no fluoride, whose gap may be several eV too narrow.", "r²SCAN+U can choose the wrong magnetic order, or give one to a crystal that really has none."], "structure": {"cell": {"a": 6.235, "c": 15.131}, "sites": [["Cs", "2b", 0, 0, 0.25], ["Cs", "4f", "1/3", "2/3", 0.0975], ["Mn", "2a", 0, 0, 0], ["Mn", "4f", "1/3", "2/3", 0.6515], ["F", "6h", 0.5222, 0.0444, 0.25], ["F", "12k", 0.1654, 0.3308, 0.5791]], "relaxed_in": "r²SCAN+U (U = 1.7 eV on Mn)", "before_relaxation": {"source": "a calculated one from the Materials Project", "space_group": "P6_3/mmc", "cell": {"a": 6.219, "c": 15.079}, "sites": [["Cs", "2b", 0, 0, 0.25], ["Cs", "4f", "1/3", "2/3", 0.0973], ["Mn", "2a", 0, 0, 0], ["Mn", "4f", "1/3", "2/3", 0.6516], ["F", "6h", 0.5219, 0.0438, 0.25], ["F", "12k", 0.1654, 0.3308, 0.5792]]}}, "values": {"formation_energy_eV_per_atom": -3.022, "energy_above_hull_meV_per_atom": 0, "band_gap_eV": 4.69, "gap_is_direct": true, "least_direct_gap_eV": 4.69, "density_g_per_cm3": 4.79, "volume_Å3_per_atom": 16.98, "magnetic_order": "antiferromagnetic", "kind_of_order_is_decided_in_this_method": true, "net_moment_μB_per_formula_unit": 0.0, "dimensions_of_bonding": 3, "is_polar": false, "nearest_neighbours_Å": {"Mn–F": 2.12, "Cs–F": 3.08}, "neighbours": {"Cs1": "12 F (6 at 3.13 and 6 at 3.14 Å) [CsF₁₂ anticuboctahedron]", "Cs2": "12 F (3 at 3.08, 6 at 3.13 and 3 at 3.23 Å) [CsF₁₂ cuboctahedron]", "Mn1": "6 F at 2.15 Å [MnF₆ octahedron]", "Mn2": "6 F (3 at 2.12 and 3 at 2.16 Å) [MnF₆ octahedron, angles 78 to 96°]", "F1": "2 Mn at 2.16 Å (87° apart) and 4 Cs (2 at 3.08 and 2 at 3.13 Å)", "F2": "2 Mn at 2.12 and 2.15 Å (177° apart) and 4 Cs (2 at 3.13, 1 at 3.14 and 1 at 3.23 Å)"}, "shortest_distances_of_other_pairs_Å": {"Mn–Mn": 2.98, "Cs–Mn": 3.69}, "lowest_mixture_of_other_formulas": [{"formula": "Cs4Mn3F10", "space_group": "I4/mmm", "share_of_atoms": 0.85, "formation_energy_eV_per_atom": -3.014, "structure_is_from": "Alexandria"}, {"formula": "MnF2", "space_group": "P4_2/mnm", "share_of_atoms": 0.15, "formation_energy_eV_per_atom": -2.953, "structure_is_from": "the Materials Project"}], "energy_above_that_mixture_meV_per_atom": -17}, "measured": ["The measured magnetic order is antiferromagnetic, at low temperature (quoted by Higuchi and Kuwata-Gonokami, Nature Communications, 2016).", "The measured Néel temperature is 53.5 K (quoted by Friebely and Ince, Lincoln Laboratory Reference Bibliography 33, 1968).", "The measured refractive index is 1.527, for light polarised in the basal plane (Swanson et al., NBS Monograph 25, Section 10, 1972).", "A real order can be non-collinear, or repeat over a longer distance than any of the few arrangements that are calculated."], "notes_on_the_results": {"notes": ["Through its 6 F, Mn1 shares corners with 6 Mn (Mn–F–Mn 177°). Through its 6 F, Mn2 shares a face with 1 Mn, and corners with 3 Mn (Mn–F–Mn 177°). That count leaves out Cs.", "Another structure of this formula, one built by analogy in space group Pm-3m, lies 2 meV per atom above the crystal, which counts as a tie, and its volume is about 4% smaller.", "Occupations of the d shells' natural orbitals, out of 1 for each spin, with U = 1.7 eV on Mn: Mn1, majority 1.00 × 3, 0.99 × 2 and minority 0.07 × 2, 0.02 × 3; Mn2, majority 1.00 × 3, 0.99 × 2 and minority 0.07 × 2, 0.03 × 3.", "The band gap is direct, at Γ. The valence bands are as high at A, to within 0.01 eV."]}, "run_times": {"relaxation_and_ground_state": ["The learned potential PET-OMat, first guess at the structure, which DFT may not use (30 atoms): 11 s on 4 vCPUs (Intel Xeon).", "r²SCAN+U single point, 18 runs (spin-polarised): from 16 s (30 atoms, 32 k-points, light settings) to 1.8 min (60 atoms, 16 k-points, light settings) on 4 vCPUs, summing to 12 min.", "r²SCAN+U single point, 2 runs (30 atoms, 108 k-points, spin-polarised): 13 to 14 s each on 16 vCPUs (AMD EPYC).", "r²SCAN+U relaxation (30 atoms, 32 k-points, spin-polarised, 5 steps): 14 s on 16 vCPUs (AMD EPYC).", "r²SCAN+U single point with band energies, 2 runs (30 atoms, 108 k-points, spin-polarised): 38 s (bands at 52 k-points) and 44 s (bands at 53 k-points) on 16 vCPUs (Intel Xeon).", "Together these used 81 vCPU-minutes."]}}